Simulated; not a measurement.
{"formula": "BaNiO3", "space_group": "P6_3/mmc", "property": "barrier to an ion's migration", "of": {"ion": "O", "charge": -2, "mechanism": "vacancy", "path": "the easiest"}, "method": {"name": "r²SCAN+U (U = 2.4 eV on Ni) in a supercell, on paths from nudged elastic bands in the learned potential PET-MAD", "program": "The DFT code, with UPET 0.3.1 and ASE 3.30 for the paths", "known_error": "For doubly charged ions in crystals without moments we have compared only four barriers with measurements, which plain r²SCAN missed by 0.1 to 0.3 eV, three of them too low."}, "notes": ["The barrier is the least energy, above the lowest form of one isolated vacancy, at which the hops that were found join into an endless path. The energy to make the vacancy, its binding to other defects, and zero-point motion are left out.", "The supercell has 60 atoms and repeats every 9.6 Å, with the crystal's lattice held. The vacancy is made by removing O²⁻, against a uniform background charge, so no polaron goes with it.", "The potential's own values and the size corrections come from structures that the learned potential PET-MAD relaxed and DFT didn't. The potential was trained on r²SCAN, and has no notion of charge.", "Each energy has its own size correction, for the strain between the defect and its periodic copies, which the potential finds in a cell of 180 atoms. By a sum over point charges, the charge's interaction with its copies makes the barrier too high by about 0.5 eV divided by the static permittivity, which wasn't calculated.", "Fixed settings of the search for hops, unless a run says otherwise: BFGS relaxes the defect's forms to 0.015 eV/Å or for 150 steps, whichever comes first. A band starts with 5 to 9 images between its ends, and has springs of 1 eV/Å² and the improved tangent. FIRE moves it to 0.3 eV/Å or for 25 steps, and then, with its top image climbing and looser limits for the others, to 0.04 eV/Å or for 80 steps. A band that passes a resting place is split there. A top image that hasn't settled is then moved on its own, by BFGS. A hop is given up if its ends relax to other places, if over 0.12 eV/Å is left on its top image, or if an atom jumps over 2.2 Å between images. In a larger cell BFGS relaxes each form and saddle to 0.01 eV/Å or for 110 steps, with a saddle kept from moving along its band. Any band still running 120 minutes into the search is stopped, and so is any relaxation at 180 minutes.", "Fixed settings of DFT's correction of a hop: it takes up to 10 quasi-Newton steps, which start from the potential's force constants and move no atom over 0.2 Å. They end once the next is predicted to change the energy by under 0.02 eV, or 0.06 after the last that is allowed, and that change is added. A saddle whose first forces reach 0.15 eV/Å (rms) is also tested by a step off it.", "The remaining notes are on the crystal's structure and ground state.", "In a compound of low-spin Fe, Co or Ni without moments, the gap in r²SCAN+U can be too wide as well as too narrow."], "caution": "Some of these results are doubtful; see the notes after them.", "values": {"barrier_eV": 1.41, "path_crosses_the_crystal": "along c", "hops_calculated_in_DFT": [{"between": "two O sites", "length_Å": 2.79, "saddle_above_the_lowest_form_eV": 1.41}], "neighbours_of_the_moving_ion": {"at_the_limiting_saddle": "1 Ni at 1.73 Å and 2 Ba at 2.57 Å", "nearest_other_atom_there": "O at 2.53 Å", "nearest_Ni_there_had_they_not_moved": "1.59 Å", "nearest_Ni_when_it_is_on_its_lattice_site": "2 at 1.87 Å"}, "size_correction_in_the_barrier_eV": -0.05, "by_the_learned_potential_alone": {"barrier_eV": 1.49, "energies_along_the_limiting_hop_without_size_correction_eV": [0.0, 0.48, 1.29, 1.54, 1.22, 0.42, 0.02], "limiting_hop_bows_by_Å": 0.5}}, "structure": {"cell": {"a": 5.65, "c": 4.779}, "sites": [["Ba", "2c", "1/3", "2/3", 0.25], ["Ni", "2a", 0, 0, 0], ["O", "6h", 0.8531, 0.7062, 0.25]], "relaxed_in": "r²SCAN+U (U = 2.4 eV on Ni)", "starting_structure": "a calculated one from the Materials Project"}, "ground_state": {"method": "r²SCAN+U", "program": "dft", "energy_above_hull_meV_per_atom": 0, "magnetic_order": "none"}, "notes_on_the_results": {"notes": ["Each supercell was relaxed without spin, and then tried with two unpaired electrons, parallel and opposed, with its net moment held. Such a state was relaxed too if its energy and forces suggested that it would end no more than 0.35 eV higher, and only then were more unpaired electrons tried. In the lowest state that was found, the vacancy at rest has no spin. The limiting saddle has a net moment of 2 μB, with moments within the spheres of the moving O (0.3 μB), 1 Ni (1.1 μB) and 2 other O (up to 0.3 μB). The barrier is between those two states, so it supposes that the spin can change during the hop. Other states of the spins or orbitals, which weren't searched, could shift the barrier.", "On the potential's vacancy and saddle, r²SCAN+U found forces of 0.49 eV/Å (rms). Relaxing them in r²SCAN+U moved atoms by up to 0.16 Å. That took 2 steps for the vacancy and 4 steps for the saddle.", "Joining hops into one network in all three directions takes 2.22 eV, by a calculation that rests partly on structures which only the potential relaxed.", "In the supercell the potential has 1.54 eV for the saddle that limits its own easiest path, and on the same structures, with no atom moved, a second potential, PET-OMat, has 1.35 eV.", "The search follows a limited number of forms and hops, and can miss a lower path. Of 5 candidate hops, 3 were followed to a saddle.", "The remaining notes are on the crystal's structure and ground state.", "The crystal's relaxation began in space group P6_3mc with 10 atoms in the primitive cell, and ended within 0.03 Å of the higher symmetry of space group P6_3/mmc."]}, "run_times": {"this_property": ["The learned potential PET-MAD, relaxations and nudged elastic bands for a vacancy's hops (59 atoms, at least 3 paths, minima and saddles relaxed again with 179 atoms): 7.8 min on 16 vCPUs (AMD EPYC).", "The learned potential PET-MAD, finite-difference Hessian to precondition DFT's steps, 2 runs (59 atoms): 50 to 55 s each on 4 vCPUs (AMD EPYC).", "r²SCAN+U single point, 31 runs (59 atoms, 1 k-point, charged cell): from 27 s to 22 min (spin-polarised) on 4 vCPUs, summing to 2.3 h.", "Together these used 12 vCPU-hours."]}}